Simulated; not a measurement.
{"formula": "Cu5AuZn7", "space_group": "Imm2", "property": "relaxed structure and formation energy", "method": {"name": "r²SCAN", "program": "dft", "known_error": "On alloys and other crystals with few anions or none in our tests, it missed measured formation enthalpies by 0.05 eV per atom and volumes by 1.5% on average. Its competing phases and elements may have used any of our builds. Put on one zero, their energies agreed within 0.13 meV per atom in nine of ten, but about one magnetic run in fifty ended in another state."}, "notes": ["The values with spin–orbit coupling rest on a further run, with no atom moved. All the others leave it out.", "The hull is built from a list of measured and predicted phases of these elements, in the same method. Most of those were relaxed by a learned potential and then loosely by DFT, which in a few left the potential's cell as it was.", "In our tests the cohesive energies of 22 transition metals missed by 0.4 eV per atom on average, and a compound carries its elements' errors in proportion.", "The states at the Fermi level are averaged over about 0.1 eV.", "A label such as Cu1 counts that element's sites, in the structure's order.", "The formation energy is relative to fcc Cu, fcc Au and hcp Zn.", "Our list of phases has no other structure of this formula, so none was compared."], "values": {"formation_energy_eV_per_atom": -0.07, "energy_above_hull_meV_per_atom": 65, "cohesive_energy_eV_per_atom": 2.62, "band_gap_eV": 0.0, "states_at_fermi_level_per_eV_per_atom": 0.25, "unenhanced_sommerfeld_coefficient_mJ_per_K2_per_mol_of_atoms": 0.59, "density_g_per_cm3": 9.16, "volume_Å3_per_atom": 13.56, "magnetic_order": "none", "formation_energy_with_spin_orbit_eV_per_atom": -0.07, "band_gap_with_spin_orbit_eV": 0.0, "states_at_fermi_level_with_spin_orbit_per_eV_per_atom": 0.25, "dimensions_of_bonding": 3, "is_polar": true, "nearest_neighbours_Å": {"Cu–Zn": 2.43, "Cu–Cu": 2.45, "Au–Zn": 2.81}, "neighbours": {"Cu1": "4 Cu at 2.47 Å and 6 Zn (2 at 2.53, 2 at 2.55 and 2 at 2.57 Å)", "Cu2": "7 Zn at 2.43 to 2.60 Å, 3 Cu (1 at 2.45, 1 at 2.47 and 1 at 2.50 Å) and 1 Au at 3.06 Å", "Au": "10 Zn at 2.81 to 3.04 Å and 4 Cu at 3.06 Å", "Zn1": "4 Cu at 2.43 Å, 6 Zn (2 at 2.56, 2 at 2.64 and 2 at 2.70 Å) and 2 Au at 3.04 Å [distorted icosahedron]", "Zn2": "6 Cu at 2.53 Å, 3 Zn (1 at 2.77 and 2 at 3.14 Å) and 1 Au at 2.81 Å", "Zn3": "4 Cu at 2.60 Å, 9 Zn at 2.70 to 3.07 Å and 1 Au at 2.85 Å", "Zn4": "5 Cu (2 at 2.53, 2 at 2.56 and 1 at 2.57 Å), 6 Zn at 2.64 to 3.07 Å and 1 Au at 2.83 Å", "Zn5": "5 Cu (2 at 2.48, 2 at 2.53 and 1 at 2.55 Å), 6 Zn at 2.56 to 3.14 Å and 2 Au at 2.93 Å"}, "lowest_mixture_of_other_formulas": [{"formula": "Cu5Zn8", "space_group": "I-43m", "share_of_atoms": 0.579, "formation_energy_eV_per_atom": -0.126, "structure_is_from": "the Materials Project"}, {"formula": "CuAuZn2", "space_group": "I-4m2", "share_of_atoms": 0.308, "formation_energy_eV_per_atom": -0.172, "structure_is_from": "Alexandria"}, {"formula": "Cu3Zn", "space_group": "Pm-3m", "share_of_atoms": 0.113, "formation_energy_eV_per_atom": -0.076, "structure_is_by_analogy": true}], "energy_above_that_mixture_meV_per_atom": 65}, "structure": {"cell": {"a": 4.945, "b": 8.46, "c": 8.428}, "sites": [["Cu", "2a", 0, 0, 0], ["Cu", "8e", 0.2475, 0.2539, 0.008], ["Au", "2b", 0, 0.5, 0.231], ["Zn", "2a", 0, 0, 0.5208], ["Zn", "2b", 0, 0.5, 0.5639], ["Zn", "2b", 0, 0.5, 0.8927], ["Zn", "4d", 0, 0.1658, 0.2552], ["Zn", "4d", 0, 0.1844, 0.761]], "relaxed_in": "r²SCAN", "before_relaxation": {"source": "a calculated one from the Alexandria database", "space_group": "Imm2", "cell": {"a": 4.967, "b": 8.622, "c": 8.62}, "sites": [["Cu", "2a", 0, 0, 0], ["Cu", "8e", 0.2489, 0.2529, 0.0089], ["Au", "2b", 0, 0.5, 0.247], ["Zn", "2a", 0, 0, 0.5231], ["Zn", "2b", 0, 0.5, 0.5778], ["Zn", "2b", 0, 0.5, 0.9031], ["Zn", "4d", 0, 0.1654, 0.2552], ["Zn", "4d", 0, 0.1833, 0.7628]]}}, "notes_on_the_results": {"notes": ["DFT reaches this structure both by itself and after a learned potential has taken the relaxation's first steps. No distortion of lower symmetry was looked for, except any that an order of spins or orbitals brings, so the crystal may be unstable against one.", "The CuAuZn₂ in the mixture lies 15 meV per atom below a measured form, which is in space group Fm-3m (COD 1510118).", "No lower state came from starting with parallel spins."]}, "run_times": {"relaxation_and_ground_state": ["The learned potential PET-MAD, first guess at the structure, which DFT may not use (13 atoms): 12 s on 4 vCPUs (AMD EPYC).", "r²SCAN single point, 5 runs (13 atoms): from 33 s (45 k-points, spin-polarised) to 65 s (180 k-points, spin-polarised, light settings) on 4 vCPUs (Intel Xeon), summing to 3.7 min.", "r²SCAN single point (13 atoms, 500 k-points): 10 s on 16 vCPUs (AMD EPYC).", "r²SCAN relaxation, 3 runs (13 atoms): from 14 s (256 k-points, 7 steps) to 16 s (500 k-points, 5 steps) on 16 vCPUs (AMD EPYC), summing to 46 s.", "r²SCAN relaxation (13 atoms, 96 k-points, 5 steps): 52 s on 4 vCPUs (Intel Xeon).", "r²SCAN single point with band energies (13 atoms, 256 k-points, bands at 228 k-points): 20 s on 16 vCPUs (AMD EPYC).", "r²SCAN single point with density of states (13 atoms, 144 k-points, 1,152-point k-mesh for the density of states): 21 s on 16 vCPUs (Intel Xeon).", "r²SCAN+SOC single point with density of states (13 atoms, 144 k-points, 1,152-point k-mesh for the density of states): 45 s on 16 vCPUs (AMD EPYC).", "Together these used 57 vCPU-minutes."]}}